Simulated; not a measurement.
{"formula": "Ag2Sc2US6", "space_group": "C2/m", "property": "magnetic ground state among collinear orders", "method": {"name": "r²SCAN", "program": "dft", "known_error": "On compounds of Ce, Yb and the actinides in our tests, it told rightly whether a magnet has a net moment or is an antiferromagnet in 29 of 41, and gave moments to 30 of 43 that have no magnetic order. Its competing phases and elements may have used any of our builds. Put on one zero, their energies agreed within 0.13 meV per atom in nine of ten, but about one magnetic run in fifty ended in another state."}, "notes": ["The moments are spins alone, and a site's is that within a sphere whose radius is about 0.4 of its atom's shortest bond.", "The values with spin–orbit coupling rest on a further run, with no atom moved and the spins started along c. All the others leave it out. A small change in an actinide's spin doesn't show that the coupling matters little.", "A partly filled 5f shell has several states in r²SCAN, and a calculation can end in one that is up to 0.1 eV per atom above the lowest, with another gap and another ranking of the magnetic orders. An order of the 5f electrons can distort a crystal far more here than it really does: in our tests it strained a cubic one by 3.5%.", "The moments on uranium are the spins alone, without the orbital moment, which opposes the spin and is usually as large or larger. The real moments on uranium, and their order, may be quite different, or they may vanish.", "r²SCAN puts the filled 5f levels of uranium too high and the empty ones too low, so the real gap may be much wider than r²SCAN's."], "caution": "Some of these results are doubtful; see the notes after them.", "values": {"magnetic_order": "antiferromagnetic", "kind_of_order_is_decided_in_this_method": true, "net_moment_μB_per_formula_unit": 0.0, "site_moments_μB": {"U": [1.89, -1.89]}, "with_spin_orbit": {"sizes_of_spin_moments_μB": {"U": 1.75}}, "without_it_on_the_same_k_points": {"sizes_of_spin_moments_μB": {"U": 1.89}}, "list_of_orders": [{"order": "the ground state's order (spins opposed in none of the U–U pairs at 6.54 Å and half at 6.67 Å)", "energy_meV_per_magnetic_atom": -2.3}, {"order": "spins opposed in all of the U–U pairs at 6.54 Å and half at 6.67 Å", "energy_meV_per_magnetic_atom": -1.9}, {"order": "spins opposed in all of the U–U pairs at 6.54 Å and none at 6.67 Å", "energy_meV_per_magnetic_atom": -1.2}, {"order": "spins opposed in all of the U–U pairs at 6.54 Å and all at 6.67 Å", "energy_meV_per_magnetic_atom": -1.2}, {"order": "parallel spins", "energy_meV_per_magnetic_atom": 0}]}, "structure": {"cell": {"a": 6.728, "b": 11.523, "c": 6.537, "beta": 86.09}, "sites": [["Ag", "4i", -0.225, 0, 0.0499], ["Sc", "4h", 0, 0.3301, 0.5], ["U", "2c", 0, 0, 0.5], ["S", "4i", 0.3651, 0, 0.2875], ["S", "8j", 0.1608, 0.1718, 0.7171]], "relaxed_in": "r²SCAN", "starting_structure": "a calculated one from the Alexandria database"}, "ground_state": {"method": "r²SCAN", "program": "dft", "energy_above_hull_meV_per_atom": 21}, "notes_on_the_results": {"notes": ["By their coarse meshes of k-points, the list's energies can be several meV off.", "Spins are parallel out to 6.54 Å, and opposed in half of the U–U pairs at 6.67 Å and in all at 6.73 Å. The spins form alternating (110) layers, 5.8 Å apart. With its spins parallel, the net moment is 2.00 μB per formula unit, which counts the spin outside the spheres too.", "This is the lowest state found from 19 collinear starts. The list's distances and energies, per U, are from rougher runs with fewer k-points, on one structure close to the final one. With the two compared states relaxed and with the full k-points, this state lies 1.4 meV per U below parallel spins. The list leaves out further states, from −1.1 up.", "The states in the list of orders may have different fillings of the f orbitals, and much of their differences in energy may not be a coupling of the spins.", "Parallel spins gain 114 meV per U by a distortion that changes the crystal's symmetry, to which an opposed order led, and the comparison allows for that. Much of that gain may come from another filling of the f orbitals, and not from the atoms' moves."]}}